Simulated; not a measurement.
{"formula": "Cs2LiCrO4", "space_group": "Cc", "property": "band gap", "method": {"name": "HSE06, without phonons or spin–orbit coupling", "program": "dft", "known_error": "In our tests on 44 magnetic insulators of 3d metals, HSE06 missed the measured gap, mostly an edge of absorption, by 0.7 eV on average, and was usually too wide."}, "notes": ["The least direct gap is taken within one spin.", "Coordinates of k are in the reciprocal axes of the conventional cell.", "The remaining notes are on the crystal's structure and ground state.", "r²SCAN+U can choose the wrong magnetic order, or give one to a crystal that really has none.", "With a U, an order of the d orbitals can distort a crystal far more than it really does."], "caution": "The crystal's structure or ground state is in some doubt; see the notes after the results.", "values": {"band_gap_eV": 2.47, "gap_type": "indirect, but nearly direct", "valence_top_at": "zone-boundary point k = (0.5, 0.5, −0.5)", "conduction_bottom_at": "zone-boundary point k = (0.5, 0.5, 0)", "least_direct_gap_eV": 2.5, "least_direct_gap_at": "zone-boundary point k = (0.5, 0.5, −0.5)", "sizes_of_the_largest_moments_within_atomic_spheres_μB": {"Cr": 0.78}}, "structure": {"cell": {"a": 6.016, "b": 12.147, "c": 8.194, "beta": 91.28}, "sites": [["Cs", "4a", 0, 0.0719, 0], ["Cs", "4a", 0.0087, 0.3933, 0.1385], ["Li", "4a", 0.0051, 0.2069, 0.4165], ["Cr", "4a", 0.0061, 0.2998, 0.6981], ["O", "4a", 0.0012, 0.3611, 0.51], ["O", "4a", 0.0099, 0.1624, 0.6494], ["O", "4a", 0.2418, 0.34, 0.7982], ["O", "4a", 0.2707, 0.1739, 0.3006]], "relaxed_in": "r²SCAN+U (U = 1 eV on Cr)", "starting_structure": "a guess, made by putting other elements into another crystal's structure, and relaxing or resizing it with learned potentials"}, "ground_state": {"method": "r²SCAN+U", "program": "dft", "energy_above_hull_meV_per_atom": 0, "band_gap_eV": 0.72, "magnetic_order": "ferromagnetic", "kind_of_order_is_decided_in_this_method": false}, "notes_on_the_results": {"notes": ["Both edges belong to the majority spin.", "The remaining notes are on the crystal's structure and ground state.", "The crystal's relaxation began in space group Cmc2_1 with 16 atoms in the primitive cell, and didn't keep that symmetry.", "The magnetic order is undecided, since the lowest states are too close to rank with confidence."]}, "run_times": {"this_property": ["HSE06 single point with band energies (16 atoms, 24 k-points, bands at 2 k-points, spin-polarised): 47 s on 16 vCPUs (AMD EPYC)."]}}